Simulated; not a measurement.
{"formula": "Rb3InBr6", "space_group": "P2_1/c", "property": "refractive index and optical absorption", "method": {"name": "r²SCAN+rVV10 by independent particles, moved to HSE06's gap, without excitons, local fields, phonons or spin–orbit coupling", "program": "dft", "known_error": "In our tests on 54 crystals with direct gaps over 1.2 eV, it missed the refractive index measured below the gap by 3% on average, while Abbe numbers were about a quarter too high, and absorption near the edge was often only half the measured."}, "notes": ["The onsets rest on HSE06's gap, which is too narrow in such halides, and leave out excitons, which lower a real edge and so take back part of that error. In our tests on five, that gap lay from 1.5 eV under the measured edge of absorption to 0.3 above it.", "The remaining notes are on the crystal's structure and ground state.", "The gap of a halide in r²SCAN+rVV10 is typically 25 to 35% too narrow, by our tests."], "caution": "Some of these results are doubtful; see the notes after them.", "structure": {"cell": {"a": 7.657, "b": 8.467, "c": 13.551, "beta": 123.6}, "sites": [["Rb", "2a", 0, 0, 0], ["Rb", "4e", 0.2168, 0.0892, 0.7538], ["In", "2d", 0.5, 0, 0.5], ["Br", "4e", 0.1568, 0.1605, 0.4497], ["Br", "4e", 0.2869, 0.7231, 0.4392], ["Br", "4e", 0.3933, 0.0367, 0.2771]], "relaxed_in": "r²SCAN+rVV10", "starting_structure": "a calculated one from the Alexandria database"}, "values": {"refractive_index_at_long_wavelengths": 1.73, "electronic_permittivity": 3.0, "refractive_index_at_589_nm": 1.77, "birefringence_at_long_wavelengths": 0.005, "birefringence_at_589_nm": 0.005, "abbe_number": 28, "onset_of_direct_absorption_at_1_per_μm_eV": 4.28, "onset_above_band_gap_eV": 0.19, "onset_of_direct_absorption_at_10_per_μm_eV": 4.5, "direct_absorption_at_589_nm_per_μm": 0, "efficiency_of_an_ideal_solar_cell_0.5_μm_thick_by_direct_absorption_percent": 0.0}, "ground_state": {"method": "r²SCAN+rVV10", "program": "dft", "energy_above_hull_meV_per_atom": 31, "magnetic_order": "none"}, "notes_on_the_results": {"notes": ["Every transition is moved up by 0.70 eV, which makes the least direct gap 4.21 eV, as in HSE06. The band gap in HSE06 is 4.09 eV, and without phonons nothing is absorbed between the two.", "The transition across r²SCAN+rVV10's least direct gap, at Γ, is forbidden or nearly so: its Kane energy 2|p|²/m is under 0.01 eV. The first transition at that point whose mean Kane energy is 1 eV or more lies 0.09 eV higher.", "The polarisations' onsets lie close together: their spread, from where one reaches 1 per μm to where all do, is 0.04 eV.", "Up to 11 eV, the mean ε₂, smoothed by 0.1 eV, has peaks of 1.6 at 4.8 eV, 5.4 at 6.6 eV and 5.2 at 8.2 eV.", "Spin–orbit coupling, which is left out, narrows the band gap by 0.07 eV, and may move the onsets by as much.", "The remaining notes are on the crystal's structure and ground state.", "The crystal lies 31 meV per atom above another structure of this formula, one built by analogy with a form of Rb₃BiBr₆, in space group Pnma."]}, "run_times": {"this_property": ["HSE06 single point with band energies (20 atoms, 8 k-points, bands at 5 k-points): 34 s on 32 vCPUs (Intel Xeon).", "r²SCAN+rVV10 single point with independent-particle optics (20 atoms, 24 k-points, 12-point k-mesh for the optics, 206 bands, k·p interpolation between the k-points): 48 s on 16 vCPUs (Intel Xeon).", "r²SCAN+rVV10 single point with independent-particle optics (20 atoms, 24 k-points, 1 k-point for the optics, 57 empty bands): 12 s on 16 vCPUs (AMD EPYC).", "Together these used 34 vCPU-minutes."]}}